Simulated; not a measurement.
{"formula": "Sr7TiN6", "space_group": "Pbcn", "property": "electric field gradients and quadrupole couplings", "method": {"name": "r²SCAN", "program": "dft", "known_error": "In our tests on 74 crystals, 83 quadrupole couplings of various elements lay typically 10% from the measured ones, and within 25% four times in five, though small ones can be far off."}, "notes": ["The gradients are for atoms at rest. Vzz is the tensor's principal value of largest size. A coupling is the size of eQVzz/h, for the isotope's tabulated quadrupole moment Q (Stone, IAEA, INDC(NDS)-0833, 2021). A site's number counts its element's sites in the structure's order.", "The remaining notes are on the crystal's structure and ground state.", "The gap in r²SCAN is typically 20 to 30% too narrow, by our tests."], "values": {"sites": {"Sr1": {"Vzz_1e21_V_per_m2": -17.3, "asymmetry": 0.12, "isotope": "87Sr", "quadrupole_coupling_size_MHz": 128, "highest_NQR_line_MHz": 21.3}, "Sr2": {"Vzz_1e21_V_per_m2": -7.84, "asymmetry": 0.8, "isotope": "87Sr", "quadrupole_coupling_size_MHz": 57.8, "highest_NQR_line_MHz": 9.12}, "Sr3": {"Vzz_1e21_V_per_m2": 6.12, "asymmetry": 0.55, "isotope": "87Sr", "quadrupole_coupling_size_MHz": 45.1, "highest_NQR_line_MHz": 7.33}, "Sr4": {"Vzz_1e21_V_per_m2": -9.21, "asymmetry": 0.62, "isotope": "87Sr", "quadrupole_coupling_size_MHz": 67.9, "highest_NQR_line_MHz": 11.0}, "Ti": {"Vzz_1e21_V_per_m2": 2.06, "asymmetry": 0.14, "isotope": "49Ti", "quadrupole_coupling_size_MHz": 12.3, "highest_NQR_line_MHz": 2.63}, "N1": {"Vzz_1e21_V_per_m2": -3.22, "asymmetry": 0.78, "Vzz_axis": "towards a neighbouring Ti", "isotope": "14N", "quadrupole_coupling_size_MHz": 1.59, "highest_NQR_line_MHz": 1.51}, "N2": {"Vzz_1e21_V_per_m2": -2.21, "asymmetry": 0.4, "Vzz_axis": "at 17° to its shortest bond (to Ti)", "isotope": "14N", "quadrupole_coupling_size_MHz": 1.09, "highest_NQR_line_MHz": 0.928}, "N3": {"Vzz_1e21_V_per_m2": -1.93, "asymmetry": 0.56, "Vzz_axis": "at 47° to its shortest bond (to Sr)", "isotope": "14N", "quadrupole_coupling_size_MHz": 0.955, "highest_NQR_line_MHz": 0.851}}}, "structure": {"cell": {"a": 11.635, "b": 6.632, "c": 13.859}, "sites": [["Sr", "4c", 0, 0.0566, 0.25], ["Sr", "8d", 0.0369, 0.2345, 0.5219], ["Sr", "8d", 0.2063, 0.3909, 0.1201], ["Sr", "8d", 0.233, 0.3398, 0.8731], ["Ti", "4c", 0, 0.5627, 0.25], ["N", "8d", 0.0551, 0.3913, 0.3531], ["N", "8d", 0.1255, 0.2621, 0.7072], ["N", "8d", 0.1649, 0.0912, 0.9974]], "relaxed_in": "r²SCAN", "starting_structure": "a calculated one from the Materials Project"}, "ground_state": {"method": "r²SCAN", "program": "dft", "energy_above_hull_meV_per_atom": 0, "magnetic_order": "none"}, "notes_on_the_results": {"notes": ["By Löwdin's projections, N1's p orbital along the axis of Vzz holds 1.44 electrons, and the two across it 1.39 each on average; N2's p orbital along the axis of Vzz holds 1.43 electrons, and the two across it 1.40 each on average; N3's p orbital along the axis of Vzz holds 1.44 electrons, and the two across it 1.37 each on average. These counts move charge from anions to cations, so they compare only between sites with like neighbours, and to about 0.03 electron. In our tests an imbalance of under 0.2 electron followed the gradient poorly."]}, "run_times": {"this_property": ["r²SCAN single point with electric field gradients (56 atoms, 40 k-points): 41 s on 16 vCPUs (AMD EPYC).", "r²SCAN single point (56 atoms, 40 k-points): 53 s on 16 vCPUs (AMD EPYC).", "Together these used 25 vCPU-minutes."]}}